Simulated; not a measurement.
{"formula": "AgAlP2Se6", "space_group": "C2", "property": "phonon spectrum", "method": {"name": "harmonic phonons by finite displacements in r²SCAN+rVV10", "program": "The DFT code for the forces and phonopy 4.13 for the dynamical matrices, with our own scripts for the force constants, their interpolation and the sums", "known_error": "In our tests of r²SCAN on insulators without moments, the highest optical frequency at Γ, without any longitudinal shift, was typically 1.3% from the measured one (91 crystals) and the entropy at 298 K 1.2% (62), with nine in ten within about 6 and 4%, but one soft polar mode was 30% too low. Those tests had phonopy's usual interpolation, and not this one, which hasn't been tested against measurement. It's least sure for the softest sound waves, which it can make too stiff or too soft, and so for the displacements, above all in layers, chains or molecules."}, "notes": ["The force constants are from frozen waves at 6 distinct wavevectors, on a superlattice that is at least 12 Å across.", "The LO–TO splitting is from Born charges and ε∞ found by perturbation theory with r²SCAN.", "The sums over the modes are given whether or not the crystal survives to each temperature, and leave out anharmonicity and thermal expansion.", "An instability between the calculated wavevectors could be missed, as could a weak one to a uniform strain.", "The Debye temperature is that of a Debye spectrum with the same mean frequency, and can lie far from the usual one, which rests on the sound waves.", "Wavevectors q are in the reciprocal axes of the conventional cell. After ≡ comes the shortest equivalent one.", "The remaining notes are on the crystal's structure and ground state.", "r²SCAN+rVV10 puts Cu's and Ag's filled d levels too high, so such a compound's gap is typically 0.6 to 1.1 eV too narrow, and can close."], "caution": "Some of these results are doubtful; see the notes after them.", "values": {"has_imaginary_modes": false, "highest_frequency_cm-1": 482, "optical_frequencies_at_gamma_cm-1": [41, 54, 57, 74, 74, 101, 112, 115, 121, 133, 134, 142, 152, 152, 163, 166, 167, 210, 239, 242, 269, 356, 424, 425, 439, 440, 481], "frequencies_at_zone_boundary_cm-1": {"q = (0, 0, 1/2)": [19, 20, 35, 52, 56, 57, 73, 74, 102, 113, 114, 119, 133, 135, 142, 151, 152, 158, 166, 166, 210, 238, 244, 270, 365, 425, 425, 439, 440, 481], "q = (1, 0, 1/2) ≡ (0, 1, 1/2)": [34, 48, 49, 61, 65, 80, 88, 101, 105, 108, 114, 118, 121, 127, 138, 148, 154, 158, 162, 164, 209, 241, 256, 282, 314, 440, 442, 446, 449, 481], "q = (1/2, 1/2, 1/2)": [34, 48, 50, 59, 60, 83, 85, 102, 105, 109, 111, 121, 121, 128, 138, 149, 153, 158, 160, 163, 209, 240, 261, 283, 313, 440, 444, 446, 449, 482], "q = (1, 0, 0) ≡ (0, 1, 0)": [34, 45, 51, 55, 58, 80, 87, 103, 103, 111, 112, 118, 123, 129, 142, 149, 150, 158, 159, 164, 208, 242, 265, 282, 313, 440, 445, 446, 447, 481], "q = (1/2, 1/2, 0)": [35, 47, 50, 56, 59, 82, 90, 100, 105, 109, 113, 119, 122, 127, 141, 148, 152, 159, 161, 164, 208, 238, 266, 283, 312, 441, 443, 444, 450, 480]}, "dispersion_cm-1": {"(ζ, 0, 0)": {"ζ = 0": [0, 0, 0, 41, 56, 57, 74, 75, 101, 115, 116, 121, 134, 134, 142, 152, 152, 163, 166, 167, 211, 239, 268, 271, 356, 425, 432, 440, 441, 481], "ζ = 1/2*": [34, 47, 49, 58, 75, 78, 82, 97, 104, 106, 111, 122, 123, 128, 140, 149, 150, 160, 164, 165, 207, 241, 261, 284, 314, 439, 443, 445, 449, 480], "ζ = 1": [34, 45, 51, 55, 58, 80, 87, 103, 103, 111, 112, 118, 123, 129, 142, 149, 150, 158, 159, 164, 208, 242, 265, 282, 313, 440, 445, 446, 447, 481]}, "(0, ζ, 0)": {"ζ = 0": [0, 0, 0, 41, 54, 58, 74, 75, 101, 112, 118, 123, 133, 136, 142, 152, 152, 163, 165, 167, 211, 242, 267, 269, 356, 424, 433, 439, 442, 481], "ζ = 1/2*": [20, 37, 45, 52, 61, 73, 81, 83, 100, 108, 112, 124, 129, 134, 143, 146, 153, 160, 161, 166, 210, 242, 266, 275, 335, 435, 438, 442, 445, 481], "ζ = 1": [34, 45, 51, 55, 58, 80, 87, 103, 103, 111, 112, 118, 123, 129, 142, 149, 150, 158, 159, 164, 208, 242, 265, 282, 313, 440, 445, 446, 447, 481]}, "(0, 0, ζ)": {"ζ = 0": [0, 0, 0, 41, 54, 57, 74, 74, 102, 112, 115, 121, 133, 134, 142, 152, 152, 163, 165, 167, 211, 239, 242, 270, 366, 424, 425, 439, 440, 481], "ζ = 1/4*": [13, 14, 28, 45, 55, 57, 73, 74, 102, 113, 116, 119, 134, 134, 142, 152, 152, 161, 166, 166, 210, 239, 243, 270, 365, 425, 425, 439, 440, 481], "ζ = 1/2": [19, 20, 35, 52, 56, 57, 73, 74, 102, 113, 114, 119, 133, 135, 142, 151, 152, 158, 166, 166, 210, 238, 244, 270, 365, 425, 425, 439, 440, 481]}}, "density_of_states": {"bin_width_cm-1": 25, "percent_of_modes": [1, 9, 8, 9, 15, 12, 13, 0, 3, 3, 4, 3, 2, 1, 0, 0, 0, 13, 0, 3]}, "mean_frequency_cm-1": 189, "mean_frequency_by_element_cm-1": {"Ag": 55, "Al": 248, "P": 372, "Se": 141}, "debye_temperature_of_the_mean_frequency_K": 363, "widest_gap_cm-1": 58, "branch_groups": [{"branches": 20, "range_cm-1": [0, 167], "kinetic_energy_percent": {"Se": 77, "Ag": 15}}, {"branches": 1, "range_cm-1": [206, 211], "kinetic_energy_percent": {"Se": 97}}, {"branches": 3, "range_cm-1": [238, 284], "kinetic_energy_percent": {"Al": 70, "Se": 22}}, {"branches": 1, "range_cm-1": [310, 366], "kinetic_energy_percent": {"P": 41, "Al": 32, "Se": 27}}, {"branches": 4, "range_cm-1": [424, 451], "kinetic_energy_percent": {"P": 82, "Se": 15}}, {"branches": 1, "range_cm-1": [480, 482], "kinetic_energy_percent": {"P": 96}}], "zero_point_energy_meV_per_atom": 35.2, "vibrational_free_energy_meV_per_atom": {"50 K": 34, "100 K": 29, "200 K": 8, "298 K": -23, "600 K": -161, "1000 K": -402}, "vibrational_entropy_J_per_K_mol_atoms": {"50 K": 5.3, "100 K": 13.6, "200 K": 26.2, "298 K": 34.9, "600 K": 51.5, "1000 K": 64.0}, "isochoric_heat_capacity_J_per_K_mol_atoms": {"50 K": 8.6, "100 K": 15.2, "200 K": 20.7, "298 K": 22.7, "600 K": 24.3, "1000 K": 24.7}, "isochoric_specific_heat_at_298_K_J_per_g_K": 0.339, "mean_on_site_force_constant_N_per_m": {"Ag": 24, "Al": 107, "P": 286, "Se": 122}, "rms_displacement_along_one_axis_at_298_K_Å": {"Ag": 0.187, "Al": 0.111, "P": 0.098, "Se": 0.11}, "rms_displacement_along_one_axis_at_0_K_Å": {"Ag": 0.058, "Al": 0.056, "P": 0.047, "Se": 0.045}, "rms_displacement_by_axis_at_298_K_Å": {"Ag": {"a": 0.163, "b": 0.159, "c": 0.228}, "Al": {"a": 0.101, "b": 0.102, "c": 0.125}, "P": {"a": 0.088, "b": 0.088, "c": 0.113}, "Se": {"a": 0.104, "b": 0.104, "c": 0.121}}}, "structure": {"cell": {"a": 6.341, "b": 10.994, "c": 7.059, "beta": 106.72}, "sites": [["Ag", "2a", 0, 0, 0], ["Al", "2a", 0, 0.6662, 0], ["P", "4c", 0.0528, 0.3334, 0.1644], ["Se", "4c", 0.2189, 0.5093, 0.2535], ["Se", "4c", 0.225, 0.6756, 0.7502], ["Se", "4c", 0.2465, 0.8146, 0.2508]], "relaxed_in": "r²SCAN+rVV10", "starting_structure": "a calculated one from the Materials Project"}, "ground_state": {"method": "r²SCAN+rVV10", "program": "dft", "energy_above_hull_meV_per_atom": 0, "magnetic_order": "none"}, "notes_on_the_results": {"notes": ["For the interpolation, each force constant, apart from the dipoles' part, which is summed by Ewald's method, is shared among its pair's periodic images, with weights that fall as the seventh power of their distance, and the shares are then adjusted to meet Born and Huang's conditions of rotational invariance and zero stress. That leaves the modes at the superlattice's own wavevectors as they were calculated.", "The optical frequencies at Γ are without the shift of the longitudinal modes, which takes none above the highest.", "The zone's boundary is listed only where a wave doubles the cell. The softest mode there has 67% of its kinetic energy on Se and 21% on Ag, and moves the atoms mostly along b. Ag moves furthest.", "The displacements are rough, since they rest on long waves that slide layers, chains or molecules past one another.", "The dispersion's lines are in the reciprocal axes of the conventional cell, and run from Γ up to the wave that doubles the primitive cell. A point with * is interpolated, which is least sure for the lowest branches, and can make a real mode imaginary, or an imaginary one real. At ζ = 0 the longitudinal modes have their shift for that direction."]}, "run_times": {"this_property": ["r²SCAN+rVV10 single point, 143 runs: from 11 s (10 atoms, 128 k-points) to 39 s (20 atoms, 64 k-points) on 16 vCPUs (AMD EPYC), summing to 55 min.", "r²SCAN DFPT permittivity and Born charges with their ground state (10 atoms, 80 k-points, further k-points of its own for the field's response): 43 s on 16 vCPUs (AMD EPYC).", "phonopy, phonon spectrum and thermal properties from given force constants (10 atoms): 6 s on 4 vCPUs (AMD EPYC).", "phonopy, phonon spectrum and thermal properties from given force constants (10 atoms): 24 s on 1 vCPU (Intel Xeon).", "phonopy, phonon density of states from given force constants (10 atoms): 10 s on 1 vCPU (Intel Xeon).", "phonopy, phonon dispersion from given force constants (10 atoms): 1 s on 1 vCPU (Intel Xeon).", "Together these used 15 vCPU-hours."]}}